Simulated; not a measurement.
{"formula": "LiTlTiTe3", "space_group": "P2_1/m", "property": "electric field gradients and quadrupole couplings", "method": {"name": "r²SCAN+rVV10", "program": "dft", "known_error": "In our tests on 74 crystals, 83 quadrupole couplings of various elements lay typically 10% from the measured ones, and within 25% four times in five, though small ones can be far off."}, "notes": ["The gradients are for atoms at rest. Vzz is the tensor's principal value of largest size. A coupling is the size of eQVzz/h, for the isotope's tabulated quadrupole moment Q (Stone, IAEA, INDC(NDS)-0833, 2021). A site's number counts its element's sites in the structure's order.", "Spin–orbit coupling is left out, which can move the gradients at and beside Tl and Te. In our tests it moved some heavy elements' by next to nothing, and Bi's in Bi₂Se₃ by over half.", "We haven't compared a gradient at Tl with measurement, so the known error doesn't cover it.", "The remaining notes are on the crystal's structure and ground state.", "With spin–orbit coupling a gap in r²SCAN+rVV10 is usually too narrow, so it needn't be nearer the real one than the gap without."], "caution": "Some of these results are doubtful; see the notes after them.", "values": {"sites": {"Li": {"Vzz_1e21_V_per_m2": -0.028, "asymmetry": 0.51, "isotope": "7Li", "quadrupole_coupling_size_MHz": 0.027, "highest_NQR_line_MHz": 0.014}, "Tl": {"Vzz_1e21_V_per_m2": 6.11, "asymmetry": 0.29}, "Ti": {"Vzz_1e21_V_per_m2": -1.14, "asymmetry": 0.4, "Vzz_axis": "at 24° to its shortest bond (to Te)", "isotope": "49Ti", "quadrupole_coupling_size_MHz": 6.78, "highest_NQR_line_MHz": 1.43}, "Te1": {"Vzz_1e21_V_per_m2": -7.77, "asymmetry": 0.14}, "Te2": {"Vzz_1e21_V_per_m2": -3.58, "asymmetry": 0.72}, "Te3": {"Vzz_1e21_V_per_m2": -5.24, "asymmetry": 0.83}}}, "structure": {"cell": {"a": 8.308, "b": 4.036, "c": 10.593, "beta": 108.88}, "sites": [["Li", "2e", 0.0661, 0.25, 0.1046], ["Tl", "2e", 0.2759, 0.25, 0.8025], ["Ti", "2e", 0.6976, 0.25, 0.6627], ["Te", "2e", 0.0834, 0.25, 0.3619], ["Te", "2e", 0.5543, 0.25, 0.379], ["Te", "2e", 0.7326, 0.25, 0.9267]], "relaxed_in": "r²SCAN+rVV10", "starting_structure": "a calculated one from the Alexandria database"}, "ground_state": {"method": "r²SCAN+rVV10", "program": "dft", "energy_above_hull_meV_per_atom": 49, "magnetic_order": "none"}, "notes_on_the_results": {"notes": ["Where the asymmetry is near 1, Vzz's sign and axis say little.", "The remaining notes are on the crystal's structure and ground state.", "In r²SCAN+rVV10, a gap as narrow as this crystal's is often half the real one, or less.", "Spin–orbit coupling takes the ground state's density of states at the Fermi level from 0.00 to 0.04 per eV per atom."]}, "run_times": {"this_property": ["r²SCAN+rVV10 single point with electric field gradients (12 atoms, 120 k-points): 11 s on 16 vCPUs (Intel Xeon)."]}}